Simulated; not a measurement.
{"formula": "CuAl", "space_group": "Cm", "property": "optical response and colour of a metal", "method": {"name": "r²SCAN", "program": "dft", "known_error": "In our tests on 21 metals, its reflectance near 633 nm missed the measured one by 4 percentage points in the median, but by 19 to 28 in copper, TiN and AuAl₂, and in an earlier test by 38 in VN."}, "notes": ["The spectrum is that of independent particles, without local fields or spin–orbit coupling. The free electrons' damping isn't calculated, but taken as 0.1 eV. The transitions between bands are smeared by 0.1 eV, and their lifetimes, which would smooth peaks and dips, are left out.", "A reflectance is a flat surface's at normal incidence, and the colour is that of its mirror reflection in daylight. They and ε are means over polarisations. The film is free-standing and has that mean ε, and the sunlight is AM1.5G. The sphere is far smaller than the wavelength, and a value for a range is a mean over photon energy.", "r²SCAN puts the filled d bands of Cu too high, so any transitions from them begin too low, in a true metal by some tenths of an eV.", "The lowest plasmon is taken as the first energy at which ε₁ rises through zero with an ε₂ under 2, or under 5 if that zero is sharp. The strongest peak of energy loss can lie far higher. Over 8 eV ε₁ often grazes zero, so the plasmon can be many eV wide, and another zero could have counted. Its energy hasn't been tested against measurement."], "caution": "The crystal's structure or ground state is in some doubt; see the notes after the results.", "structure": {"cell": {"a": 9.755, "b": 2.768, "c": 6.036, "beta": 104.06}, "sites": [["Cu", "2a", 0, 0, 0], ["Cu", "2a", 0.0487, 0, 0.6019], ["Cu", "2a", 0.3367, 0, 0.6637], ["Al", "2a", 0.3928, 0, 0.2714], ["Al", "2a", 0.6704, 0, 0.3497], ["Al", "2a", 0.7108, 0, 0.9108]], "relaxed_in": "r²SCAN", "starting_structure": "a calculated one from the Alexandria database"}, "values": {"unscreened_plasma_energy_of_free_electrons_eV": 5.72, "least_unscreened_plasma_energy_over_polarisations_eV": 5.67, "polarisation_of_plasmon_and_onset": "none, as they are those of the mean ε", "lowest_plasmon_eV": 16.19, "interband_onset_eV": null, "reflectance_percent": {"450 nm": 74, "550 nm": 73, "633 nm": 73, "650 nm": 73}, "permittivity_at_633_nm": {"ε1": -18, "ε2": 40}, "interband_ε2": {"0.5 eV": 101, "0.75 eV": 47, "1 eV": 50, "1.25 eV": 54, "1.5 eV": 53, "2 eV": 38, "3 eV": 14, "5 eV": 6.6}, "plasmonic_quality_−ε1/ε2_at_633_nm": 0.46, "colour_CIELAB": {"L*": 89, "a*": 0, "b*": -1, "C*": 1}, "sunlight_absorbed_by_an_opaque_piece_percent": 28, "daylight_through_a_10_nm_film_percent": 10, "width_of_hyperbolic_range_eV": 0.0, "absorption_of_a_small_sphere_in_water_um2_per_um3": {"400 to 700 nm": 8.0, "700 to 1350 nm": 2.7}, "mean_interband_ε2_from_800_to_2500_nm": 55}, "ground_state": {"method": "r²SCAN", "program": "dft", "energy_above_hull_meV_per_atom": 102, "magnetic_order": "none"}, "notes_on_the_results": {"notes": ["The free electrons' plasma energy is 5.72 eV (5.8 along b, 5.7 at 50° from c and 5.7 at 36° from a). The mean ε₁ first rises through zero at 1.17 eV, but with an ε₂ of 54 that is too damped to count as a plasmon. The lowest zero that is sharp, or has little loss, is the plasmon at 16.19 eV.", "Up to 8 eV, the mean ε₂ of the transitions between bands has a local peak of 115 at 0.4 eV. It is already over 1 at 0.3 eV, the lowest energy that is looked at, so no onset is given. A clear window, in which it stays under 1 just above the plasmon, is looked for only where the plasmon lies under 5 eV.", "At 633 nm, depending on the polarisation, the reflectance runs from 70 to 75%, a contrast of 5 points.", "The absorption of a small sphere of it in water has no strong, clear peak between 0.5 and 5 eV, but rises to 78 μm² per μm³ by 5 eV. The sphere's plasmon needs ε₁ near −3.5 and a small ε₂.", "From 0.79 eV to 1.69 eV, ε₁ is negative for one polarisation and positive for another. But to count as hyperbolic it has to be larger in size than ε₂ in both, and no such range is 0.05 eV wide. Within that stretch it comes nearest at 0.94 eV, where ε is −23 + 41i at 34° from c and 17 + 54i at 20° from a.", "The remaining notes are on the crystal's structure and ground state.", "The crystal lies 102 meV per atom above another structure of this formula, a measured one (COD 9017528) in space group C2/m."]}, "run_times": {"this_property": ["r²SCAN single point with independent-particle optics (6 atoms, 875 k-points, 60 bands, k·p interpolation between the k-points): 1.8 min on 4 vCPUs (Intel Xeon)."]}}